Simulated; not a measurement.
{"formula": "NiHf3S6", "space_group": "R-3", "property": "relaxed structure and formation energy", "method": {"name": "r²SCAN", "program": "dft", "known_error": "On magnetic metals in our tests, it missed measured formation enthalpies by 0.08 eV per atom and volumes by 2% on average. Its competing phases and elements may have used any of our builds. Put on one zero, their energies agreed within 0.13 meV per atom in nine of ten, but about one magnetic run in fifty ended in another state."}, "notes": ["A learned potential took the relaxation's first steps, and DFT finished it. No distortion of lower symmetry was looked for, except any that an order of spins or orbitals brings, so the crystal may be unstable against one.", "The values with spin–orbit coupling rest on a further run, with no atom moved and the spins started along c. All the others leave it out.", "The hull is built from a list of measured and predicted phases of these elements, in the same method. Most of those were relaxed by a learned potential and then loosely by DFT, which in a few left the potential's cell as it was.", "In our tests the cohesive energies of 22 transition metals missed by 0.4 eV per atom on average, and a compound carries its elements' errors in proportion.", "The states at the Fermi level are averaged over about 0.1 eV.", "A label such as Hf1 counts that element's sites, in the structure's order.", "Without a U, r²SCAN can turn an insulating sulfide or selenide with moments into a metal, as r²SCAN did GaV₄S₈ in our tests, though most such metals had no gap in HSE06 either.", "r²SCAN can give a metal moments that are too large, or that the real one lacks, and can choose the wrong order."], "structure": {"cell": {"a": 6.192, "c": 17.407}, "sites": [["Ni", "3a", 0, 0, 0], ["Hf", "3b", 0, 0, 0.5], ["Hf", "6c", 0, 0, 0.1728], ["S", "18f", 0.0046, 0.3268, 0.0809]], "relaxed_in": "r²SCAN", "before_relaxation": {"source": "a calculated one from the Alexandria database", "space_group": "R-3", "cell": {"a": 6.191, "c": 17.419}, "sites": [["Ni", "3a", 0, 0, 0], ["Hf", "3b", 0, 0, 0.5], ["Hf", "6c", 0, 0, 0.172], ["S", "18f", 0.0042, 0.3274, 0.0803]]}}, "values": {"formation_energy_eV_per_atom": -1.547, "energy_above_hull_meV_per_atom": 77, "cohesive_energy_eV_per_atom": 5.69, "band_gap_eV": 0.0, "states_at_fermi_level_per_eV_per_atom": 0.29, "unenhanced_sommerfeld_coefficient_mJ_per_K2_per_mol_of_atoms": 0.69, "density_g_per_cm3": 6.78, "volume_Å3_per_atom": 19.27, "magnetic_order": "antiferromagnetic", "kind_of_order_is_decided_in_this_method": true, "net_moment_μB_per_formula_unit": 0.0, "formation_energy_with_spin_orbit_eV_per_atom": -1.544, "band_gap_with_spin_orbit_eV": 0.0, "states_at_fermi_level_with_spin_orbit_per_eV_per_atom": 0.3, "dimensions_of_bonding": 3, "is_polar": false, "nearest_neighbours_Å": {"Ni–S": 2.45, "Hf–S": 2.53}, "neighbours": {"Ni": "6 S at 2.45 Å and 2 Hf at 3.01 Å [NiS₆ octahedron]", "Hf1": "6 S at 2.55 Å [HfS₆ octahedron]", "Hf2": "6 S (3 at 2.53 and 3 at 2.57 Å) and 1 Ni at 3.01 Å [HfS₆ octahedron, angles 85 to 93°]", "S": "1 Ni at 2.45 Å and 3 Hf (1 at 2.53, 1 at 2.55 and 1 at 2.57 Å)"}, "shortest_distances_of_other_pairs_Å": {"Hf–Hf": 3.58}, "lowest_mixture_of_other_formulas": [{"formula": "HfS2", "space_group": "P-3m1", "share_of_atoms": 0.9, "formation_energy_eV_per_atom": -1.804, "structure_is_from": "the Materials Project"}, {"formula": "Ni", "share_of_atoms": 0.1}], "energy_above_that_mixture_meV_per_atom": 77}, "notes_on_the_results": {"notes": ["Through its 6 S, Ni shares faces with 2 Hf, and corners with 12 Hf. Through its 6 S, Hf1 shares edges with 6 Hf, and corners with 6 Ni. Through its 6 S, Hf2 shares a face with 1 Ni, edges with 6 Hf, and corners with 3 Ni.", "The formation energy is relative to ferromagnetic fcc Ni, hcp Hf and orthorhombic S₈.", "Another structure of this formula, one built by analogy with a form of NiTi₃S₆, in space group P-31c, lies 1 meV per atom above the crystal, which counts as a tie, and has nearly the same volume.", "The relaxed crystal is itself among the listed phases, one built by analogy with a form of NiTi₃S₆.", "It has no gap, as the valence and conduction bands overlap, by at least 0.31 eV.", "With spin–orbit coupling it has no gap, as the valence and conduction bands overlap by at least 0.30 eV. Without it there is none, as they overlap by at least 0.31 eV. The two overlaps come from different k-points, so a change in them needn't all be the coupling's."]}, "run_times": {"relaxation_and_ground_state": ["The learned potential PET-OMat, first guess at the structure, which DFT may not use (10 atoms): 7 s on 4 vCPUs (AMD EPYC).", "r²SCAN single point, 7 runs (10 atoms): from 12 s to 21 s (both of those: 4×4×4 k-mesh, spin-polarised, light settings) on 4 vCPUs (AMD EPYC), summing to 2.0 min.", "r²SCAN single point, 6 runs (spin-polarised): from 12 s (20 atoms, 98 k-points, light settings) to 57 s (20 atoms, 224 k-points) on 16 vCPUs (AMD EPYC), summing to 2.6 min.", "r²SCAN relaxation, 2 runs (spin-polarised): 20 s (10 atoms, 6×6×6 k-mesh, 6 steps) and 94 s (20 atoms, 224 k-points, 4 steps) on 16 vCPUs.", "r²SCAN single point with band energies, 3 runs (20 atoms, 224 k-points, spin-polarised): from 82 s (bands at 34 k-points) to 9.1 min (bands at 308 k-points) on 16 vCPUs, summing to 12 min.", "r²SCAN single point with density of states (20 atoms, 60 k-points, 480-point k-mesh for the density of states, spin-polarised): 57 s on 16 vCPUs (AMD EPYC).", "r²SCAN+SOC single point with density of states (20 atoms, 60 k-points, 480-point k-mesh for the density of states): 3.6 min on 16 vCPUs (AMD EPYC).", "r²SCAN+SOC single point with band energies (20 atoms, 60 k-points, bands at 15 k-points): 83 s on 16 vCPUs (AMD EPYC).", "Together these used 6.2 vCPU-hours."]}}